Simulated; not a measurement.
{"formula": "C15H17NO4", "space_group": "P2_1", "property": "relaxed structure and formation energy", "method": {"name": "r²SCAN+rVV10", "program": "dft", "known_error": "On molecular and organic crystals with hydrogen in our tests, none with a Hubbard U, it put 14 formation energies 0.1 eV per atom below their measured enthalpies, and made volumes 5% too small, on average. Its competing phases and elements may have used any of our builds. Put on one zero, their energies agreed within 0.13 meV per atom in nine of ten, but about one magnetic run in fifty ended in another state."}, "notes": ["The hull is built from a list of measured and predicted phases of these elements, in the same method. Most of those were relaxed by a learned potential and then loosely by DFT, which in a few left the potential's cell as it was.", "The formation energy leaves out zero-point energy, which matters with so much hydrogen.", "The cohesive energy is relative to free atoms, and not to free molecules.", "An organic compound can lie far above the hull and still keep, since its bonds change only over high barriers.", "The groups are judged by their atoms' distances, and leave out bonds to metals.", "A label such as C1 counts that element's sites, in the structure's order.", "The formation energy is relative to graphite, H₂ molecules, O₂ molecules and N₂ molecules.", "Our list of phases has no other structure of this formula, so none was compared.", "In a crystal of molecules, the gap in r²SCAN+rVV10 was typically 35 to 45% narrower than by G₀W₀ in our tests."], "values": {"formation_energy_eV_per_atom": -0.242, "energy_above_hull_meV_per_atom": 197, "cohesive_energy_eV_per_atom": 4.88, "band_gap_eV": 3.57, "gap_is_direct": false, "least_direct_gap_eV": 3.59, "density_g_per_cm3": 1.41, "volume_Å3_per_atom": 8.74, "magnetic_order": "none", "covalent_groups_of_non_metals_per_formula_unit": {"C15H17NO4": 1}, "dimensions_of_bonding": 0, "is_polar": true, "nearest_neighbours_Å": {"C–H": 1.08, "C–O": 1.2, "C–C": 1.39, "C–N": 1.45}, "neighbours": {"C1": "2 O at 1.21 and 1.34 Å (123° apart) and 1 C at 1.53 Å", "C2 and C5": "1 H at 1.09 Å, 1 N at 1.45 to 1.46 Å and 2 C at 1.52 to 1.54 Å", "C3": "3 H (1 at 1.08 and 2 at 1.09 Å) and 1 O at 1.44 Å", "C4": "2 H at 1.09 Å (107° apart), 1 N at 1.45 Å and 1 C at 1.51 Å (N–C–C 111°)", "C6": "3 C (1 at 1.39, 1 at 1.40 and 1 at 1.51 Å)", "C7, C10, C11, C13 and C14": "1 H at 1.08 to 1.09 Å and 2 C at 1.39 to 1.40 Å (C–C–C 119 to 121°)", "C8 and C12": "2 H at 1.09 Å (107 to 110° apart) and 2 C at 1.51 to 1.54 Å (C–C–C 98 to 112°)", "C9": "2 O at 1.20 and 1.36 Å (122° apart) and 1 C at 1.53 Å", "C15": "1 H at 1.09 Å, 1 O at 1.48 Å and 2 C at 1.51 and 1.52 Å", "H1, H2, H3, H4, H5, H6, H7, H8, H9, H10, H11, H12, H13, H14, H15, H16 and H17": "1 C at 1.08 to 1.09 Å", "O1 and O3": "1 C at 1.20 to 1.21 Å", "O2 and O4": "2 C at 1.34 to 1.48 Å (109 to 115° apart)", "N": "3 C (2 at 1.45 and 1 at 1.46 Å)"}, "lowest_mixture_of_other_formulas": [{"formula": "C", "share_of_atoms": 0.365}, {"formula": "H2O", "space_group": "R-3", "share_of_atoms": 0.243, "formation_energy_eV_per_atom": -1.067, "structure_is_from": "the Materials Project"}, {"formula": "CH4", "space_group": "I-43m", "share_of_atoms": 0.203, "formation_energy_eV_per_atom": -0.258, "structure_is_from": "the Materials Project"}, {"formula": "NH3·H2O", "space_group": "Pbca", "share_of_atoms": 0.189, "formation_energy_eV_per_atom": -0.675}], "energy_above_that_mixture_meV_per_atom": 197}, "structure": {"cell": {"a": 7.518, "b": 9.71, "c": 8.909, "beta": 95.87}, "sites": [["C", "2a", 0.0918, -0.0034, 0.1206], ["C", "2a", 0.096, 0.0875, 0.9811], ["C", "2a", 0.0997, 0, 0.3847], ["C", "2a", 0.1344, 0.4528, 0.1755], ["C", "2a", 0.1783, 0.9455, 0.7667], ["C", "2a", 0.2274, 0.4775, 0.3318], ["C", "2a", 0.2373, 0.6112, 0.3903], ["C", "2a", 0.279, 0.1586, 0.9771], ["C", "2a", 0.293, 0.8528, 0.8775], ["C", "2a", 0.3046, 0.3698, 0.4193], ["C", "2a", 0.3209, 0.6358, 0.534], ["C", "2a", 0.3184, 0.0494, 0.7298], ["C", "2a", 0.3895, 0.3951, 0.5634], ["C", "2a", 0.3965, 0.5278, 0.6218], ["C", "2a", 0.4032, 0.0743, 0.8899], ["H", "2a", 0.0207, 0.4369, 0.6252], ["H", "2a", -0.0029, 0.1678, 0.9957], ["H", "2a", 0.0912, 0.079, 0.4698], ["H", "2a", 0.1273, 0.3421, 0.1524], ["H", "2a", 0.114, 0.8863, 0.6724], ["H", "2a", 0.1765, 0.6947, 0.3219], ["H", "2a", 0.2178, 0.9358, 0.4121], ["H", "2a", 0.2122, 0.4985, 0.0909], ["H", "2a", 0.2594, 0.2586, 0.9215], ["H", "2a", 0.2583, 0.1422, 0.6782], ["H", "2a", 0.2983, 0.2659, 0.374], ["H", "2a", 0.3278, 0.7396, 0.579], ["H", "2a", 0.3399, 0.1776, 0.0915], ["H", "2a", 0.4143, 1.0054, 0.6592], ["H", "2a", 0.4503, 0.3109, 0.6302], ["H", "2a", 0.458, 0.5471, 0.7352], ["H", "2a", 0.4627, 0.6176, 0.0996], ["O", "2a", 0.0618, 0.8742, 0.121], ["O", "2a", 0.1156, 0.0729, 0.2464], ["O", "2a", 0.2824, 0.7311, 0.9011], ["O", "2a", 0.419, 0.9339, 0.9537], ["N", "2a", 0.041, 0.0176, 0.8405]], "relaxed_in": "r²SCAN+rVV10", "before_relaxation": {"source": "a measured one from the Crystallography Open Database", "space_group": "P2_1", "cell": {"a": 7.69, "b": 9.93, "c": 9.053, "beta": 97.07}, "sites": [["C", "2a", 0.0903, 0, 0.1204], ["C", "2a", 0.1002, 0.09, 0.9831], ["C", "2a", 0.1039, 0.0036, 0.3817], ["C", "2a", 0.1295, 0.4619, 0.1756], ["C", "2a", 0.1789, 0.9462, 0.7774], ["C", "2a", 0.2204, 0.4835, 0.3315], ["C", "2a", 0.236, 0.6132, 0.3888], ["C", "2a", 0.2821, 0.1545, 0.9836], ["C", "2a", 0.2852, 0.8532, 0.8896], ["C", "2a", 0.2932, 0.3772, 0.4168], ["C", "2a", 0.3201, 0.6357, 0.5328], ["C", "2a", 0.3231, 0.0425, 0.744], ["C", "2a", 0.3787, 0.4003, 0.561], ["C", "2a", 0.3909, 0.5286, 0.617], ["C", "2a", 0.4028, 0.067, 0.9052], ["H", "2a", 0.0091, 0.4568, 0.6281], ["H", "2a", 0.0157, 0.1656, 0.9903], ["H", "2a", 0.1095, 0.068, 0.4642], ["H", "2a", 0.1199, 0.3642, 0.1547], ["H", "2a", 0.1282, 0.896, 0.6863], ["H", "2a", 0.1894, 0.6871, 0.33], ["H", "2a", 0.199, 0.9379, 0.4014], ["H", "2a", 0.2003, 0.5028, 0.1031], ["H", "2a", 0.2694, 0.2433, 0.9338], ["H", "2a", 0.2758, 0.126, 0.6946], ["H", "2a", 0.2854, 0.2883, 0.3778], ["H", "2a", 0.3283, 0.7243, 0.5725], ["H", "2a", 0.3347, 0.1692, 0.0878], ["H", "2a", 0.4071, 0.9997, 0.684], ["H", "2a", 0.4279, 0.3271, 0.6194], ["H", "2a", 0.4486, 0.544, 0.7145], ["H", "2a", 0.4777, 0.6077, 0.0901], ["O", "2a", 0.0543, 0.8832, 0.1201], ["O", "2a", 0.1222, 0.0749, 0.245], ["O", "2a", 0.2707, 0.7353, 0.9118], ["O", "2a", 0.4105, 0.9311, 0.9688], ["N", "2a", 0.0455, 0.022, 0.8423]]}}, "measured": ["Measured at 150 K: a = 7.690 Å, b = 9.930 Å, c = 9.053 Å and β = 97.07° (Crystal Structure Report Archive 780, 2001; COD 1519348). The relaxed volume is 5.7% smaller. In the measured cell, the relaxed fractional coordinates put every atom but H within 0.17 Å of its measured place, and every H within 0.26 Å. A measured place of H is often rough, above all where it was found with X-rays, which hardly see H and put it too near the atom that it is bonded to."], "notes_on_the_results": {"notes": ["DFT reaches this structure both by itself and after a learned potential has taken the relaxation's first steps. No distortion of lower symmetry was looked for, except any that an order of spins or orbitals brings, so the crystal may be unstable against one.", "Its volume ends 6% smaller than in the measured structure from which it began. The calculation leaves out thermal and zero-point expansion.", "The strongest bonds, judged by their lengths, form separate C₁₅H₁₇O₄N groups, and the shortest contact between those is H–H at 2.20 Å. Between atoms other than H it is C–O at 3.12 Å.", "No moments survive from a start with parallel spins.", "The band gap is indirect, from a point near k = (0.3, 0, 0.43) to a point near k = (0.49, 0.44, 0.07). The least direct gap lies at the zone-boundary point k = (0, 0, 0.5). Here k is in the reciprocal axes of the conventional cell."]}, "run_times": {"relaxation_and_ground_state": ["The learned potential PET-MAD, first guess at the structure, which DFT may not use (74 atoms): 44 s on 4 vCPUs (Intel Xeon).", "r²SCAN+rVV10 single point, 2 runs (74 atoms, 16 k-points, spin-polarised): 20 to 35 s each on 16 vCPUs (Intel Xeon).", "r²SCAN+rVV10 relaxation, 4 runs (74 atoms): from 25 s (12 k-points, 7 steps) to 31 s (60 k-points, 2 steps) on 16 vCPUs, summing to 1.9 min.", "r²SCAN+rVV10 single point with band energies, 3 runs (74 atoms, 16 k-points): from 13 s (bands at 9 k-points) to 57 s (bands at 70 k-points) on 16 vCPUs (Intel Xeon), summing to 1.8 min.", "Together these used 78 vCPU-minutes."]}}